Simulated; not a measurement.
{"material": "NiSi on CdZnTe₂(001)", "family": "semiconductors under one contact", "design": {"semiconductor": "CdZnTe2", "face": "(001)", "contact": "NiSi"}, "name": "NiSi on CdZnTe₂(001)", "semiconductor": "CdZnTe2", "semiconductor_face": "(001)", "contact": "NiSi", "contact_structure": "MnP type", "contact_space_group": "Pnma", "spin": "none, so any magnetic order is left out", "terminating_element": null, "segregated_element": null, "method": "Periodic cells of alternating semiconductor and contact, each with two interfaces and its own orientation of the contact, which takes the strain. The learned potential PET-MAD chose each cell's endings and arrangement. Our DFT code then relaxed all but the semiconductor's middle in r²SCAN (PAW, 480 eV). A barrier joins r²SCAN's Fermi level to the bulk's HSE06 band edges through the electrostatic potential in that middle, with spin–orbit coupling in the valence edge. It and the interface energy are means of the cell's two interfaces. The interface energy is against the bulk semiconductor and the strained contact, whose strain energy is the learned potential's, at the chemical potentials given, which are in the middle of any range that is left free, and against the pure element for any added atoms. That with no reservoir has each cell at the potentials that favour it least, of those that the two crystals allow with the difference between the two mixed elements held as given. A relaxation has settled once its forces are under 0.12 eV/Å and the next step promises under 0.03 eV, or once they are under 0.35 eV/Å and two steps have gained under 0.03 eV.", "check_against_measurements": {"summary": "The calculated electron barriers were compared with 84 published values, for cleanly laid metals and a few silicides on 16 semiconductors, and their difference between two semiconductors under one contact was 0.42 eV off (root mean square), or 0.38 eV without two partly finished cases. Diamond, SiC, GaN and ZnO were then set aside, as their barriers had been 0.6 to 1.2 eV off in separate checks of changing the contact, and on the other eleven it was 0.30 eV off, against 0.58 eV for predicting none, with barriers that were 0.16 eV too low on average, and nearly 0.4 eV on ZnS, ZnTe and CdTe. The difference between two contacts on one III–V crystal was worse than predicting none, and so was that between two nitrides or other such compounds on Si or Ge. On Ge, counting a later comparison, six of the seven contacts that were calculated under 0.35 eV measure 0.49 to 0.60. The ordered alloys, InAs, GaSb, AlSb, AlP, BP, BAs, BeTe, CdSe, the polar faces of CdS, compound contacts on any of these but Si and Ge, hole barriers, interface energies and the effect of changing the face are unchecked.", "properties": {"electron barrier": {"bar": "missed, with an error in a change of 0.42 eV, against a bar of 0.40 and 1.50 for predicting no change, once two partly finished cases are counted", "least_change_taken_as_resolved": "0.45 eV"}}, "failed": {"a barrier's change between two contacts on one III–V crystal": "an error in a change of 0.22 eV, against a bar of 0.40 and 0.17 for predicting no change", "a barrier's change between two nitrides or other such compounds on Si or Ge": "an error in a change of 0.36 eV, against a bar of 0.40 and 0.26 for predicting no change"}}, "notes": ["every interface is clean and at 0 K; the search lets the outer 3 to 4 Å of each crystal mix, which for a reactive metal can take up most or all of the contact, as that may be only 11 Å thick", "the search is short and can miss the lowest arrangement, and the barriers have no image lowering or band bending", "the k-mesh is shifted to leave out the zone's centre, so states at a band's very edge aren't sampled; a negative barrier means that the Fermi level lies in the band, and its size is rough", "VASP supplied the band edges' small steps from the k-mesh to the true extrema, and the spin–orbit shift", "the two mixed elements' chemical potentials differ as the energies of formation of CdTe and ZnTe do, or as nearly as the contact allows", "CdZnTe₂ is an ordered crystal, which stands for the alloy with equal parts", "a parent compound's calculated gap is 0.2 to 0.4 eV too narrow, so this crystal's is probably narrower than the real alloy's"], "caution": "Some of these results are doubtful; see the notes after them.", "electron_barrier_eV": 0.89, "hole_barrier_eV": 0.59, "hse06_band_gap_eV": 1.48, "interface_energy_J_per_m2": 1.33, "interface_energy_with_no_reservoir_J_per_m2": 2.1, "values_are": "means over the cells", "cells_without_a_result": 0, "barrier_standard_error_eV": 0.2, "barrier_standard_error_is": "from the difference between a cell's two interfaces", "chemical_potentials_against_the_elements_eV": {"Cd": -0.56, "Zn": -0.56, "Te": -0.56, "Ni": -0.48, "Si": -0.48}, "cells": [{"contact_face": "(001)", "contact_strains_percent": [3.1, -5.6], "area_angstrom2": 99.8, "formula": "Cd20Ni60Si48Te46Zn19", "electron_barrier_eV": 0.77, "hole_barrier_eV": 0.7, "interface_energy_J_per_m2": 1.25, "rough_electron_barriers_at_the_semiconductors_upper_and_lower_faces_from_the_field_in_its_middle_eV": [1.17, 0.38], "k_mesh": [4, 2, 1], "largest_force_eV_per_angstrom": 0.039, "relaxation_settled": true, "thickest_mixed_layer_angstrom": 0.0, "contact_atoms": 108, "contact_atoms_over_3.6_angstrom_from_the_semiconductors": 71, "structure_from_the_learned_potential": {"lattice_angstrom": [[4.468, 4.468, 0.0], [-13.403, 8.936, 0.0], [4.242, -3.693, 40.065]], "species": ["Ni", "Ni", "Ni", "Ni", "Ni", "Ni", "Si", "Si", "Si", "Si", "Si", "Si", "Si", "Si", "Si", "Si", "Si", "Si", "Ni", "Ni", "Ni", "Ni", "Ni", "Ni", "Ni", "Ni", "Ni", "Ni", "Ni", "Ni", "Te", "Te", "Te", "Te", "Te", "Te", "Cd", "Cd", "Cd", "Cd", "Cd", "Te", "Te", "Te", "Te", "Te", "Zn", "Zn", "Zn", "Zn", "Zn", "Te", "Te", "Te", "Te", "Te", "Cd", "Cd", "Cd", "Cd", "Cd", "Te", "Te", "Te", "Te", "Te", "Zn", "Zn", "Zn", "Zn", "Zn", "Te", "Te", "Te", "Te", "Te", "Cd", "Cd", "Cd", "Cd", "Cd", "Te", "Te", "Te", "Te", "Te", "Zn", "Zn", "Zn", "Zn", "Zn", "Te", "Te", "Te", "Te", "Te", "Cd", "Cd", "Cd", "Cd", "Cd", "Te", "Te", "Te", "Te", "Te", "Zn", "Zn", "Te", "Te", "Zn", "Te", "Zn", "Te", "Te", "Ni", "Ni", "Ni", "Ni", "Ni", "Ni", "Ni", "Ni", "Ni", "Ni", "Ni", "Ni", "Si", "Si", "Si", "Si", "Si", "Si", "Si", "Si", "Si", "Si", "Si", "Si", "Ni", "Ni", "Ni", "Ni", "Ni", "Ni", "Ni", "Ni", "Ni", "Ni", "Ni", "Ni", "Si", "Si", "Si", "Si", "Si", "Si", "Si", "Si", "Si", "Si", "Si", "Si", "Ni", "Ni", "Ni", "Ni", "Ni", "Ni", "Ni", "Ni", "Ni", "Ni", "Ni", "Ni", "Si", "Si", "Si", "Si", "Si", "Si", "Si", "Si", "Si", "Si", "Si", "Si", "Ni", "Ni", "Ni", "Ni", "Ni", "Ni"], "cartesian_positions_angstrom": [[-9.083, 6.503, -17.118], [0.606, 1.252, -17.069], [2.882, 3.508, -17.05], [-3.102, 4.998, -17.057], [-0.833, 7.215, -17.038], [-6.799, 8.675, -17.03], [-6.866, 10.969, -16.389], [0.605, 3.527, -16.355], [-9.09, 8.755, -16.353], [-3.142, 7.248, -16.334], [-1.616, 1.287, -16.291], [-5.35, 5.026, -16.31], [-3.43, 9.766, -15.698], [-1.868, 3.765, -15.64], [-11.578, 8.982, -15.624], [-9.371, 11.241, -15.483], [0.34, 6.056, -15.454], [-5.607, 7.481, -15.437], [1.778, 2.257, -14.925], [-1.947, 5.991, -14.897], [-5.642, 9.771, -14.908], [-7.896, 7.498, -14.905], [-4.052, 3.873, -14.839], [4.093, 4.56, -14.814], [-7.485, 11.664, -14.329], [-0.129, 4.153, -14.289], [-9.822, 9.374, -14.286], [-2.242, 2.046, -14.23], [-6.209, 5.626, -14.249], [-3.749, 8.076, -14.253], [-1.464, 7.822, -13.161], [2.12, 4.186, -13.077], [-7.551, 9.437, -13.101], [-8.487, 5.86, -12.968], [-2.208, 4.296, -12.766], [-11.755, 9.144, -12.616], [-5.094, 6.872, -12.273], [-2.169, 1.914, -11.169], [-6.637, 11.329, -10.904], [2.296, 2.384, -10.828], [-2.133, 6.482, -10.658], [-4.598, 6.736, -9.405], [-8.746, 6.73, -9.405], [-0.052, 2.221, -9.298], [0.202, 6.657, -9.24], [-8.894, 11.145, -9.211], [-8.94, 8.809, -7.827], [-4.476, 4.513, -7.845], [-4.491, 9.052, -7.893], [0.011, -0.007, -7.796], [-0.002, 4.434, -7.784], [-11.169, 8.936, -6.376], [-2.234, 8.936, -6.376], [-6.702, 8.936, -6.376], [2.234, 4.468, -6.376], [-2.234, 4.468, -6.376], [-6.702, 11.169, -4.653], [-2.234, 6.702, -4.653], [-6.702, 6.702, -4.653], [-11.169, 11.169, -4.653], [-2.234, 2.234, -4.653], [-8.936, 6.702, -2.929], [0.0, 6.702, -2.929], [-4.468, 6.702, -2.929], [-8.936, 11.169, -2.929], [0.0, 2.234, -2.929], [-8.936, 8.936, -1.464], [-4.468, 4.468, -1.464], [-4.468, 8.936, -1.464], [0.0, 0.0, -1.464], [0.0, 4.468, -1.464], [-11.169, 8.936, 0.0], [-2.234, 8.936, 0.0], [-6.702, 8.936, 0.0], [2.234, 4.468, 0.0], [-2.234, 4.468, 0.0], [-6.702, 11.169, 1.724], [-2.234, 6.702, 1.724], [-6.702, 6.702, 1.724], [-11.169, 11.169, 1.724], [-2.234, 2.234, 1.724], [-8.936, 6.702, 3.447], [0.0, 6.702, 3.447], [-4.468, 6.702, 3.447], [-8.936, 11.169, 3.447], [0.0, 2.234, 3.447], [-8.936, 8.936, 4.912], [-4.468, 4.468, 4.912], [-4.468, 8.936, 4.912], [0.0, 0.0, 4.912], [0.0, 4.468, 4.912], [-11.169, 8.936, 6.376], [-2.234, 8.936, 6.376], [-6.702, 8.936, 6.376], [2.234, 4.468, 6.376], [-2.234, 4.468, 6.376], [-6.713, 11.158, 8.084], [-2.257, 6.706, 8.205], [-6.612, 6.68, 8.201], [-11.277, 11.184, 8.021], [-2.31, 2.242, 8.119], [-0.001, 1.935, 9.745], [-8.97, 6.561, 9.771], [-9.026, 11.421, 9.767], [-0.004, 6.859, 9.944], [-4.415, 6.931, 10.016], [-0.018, 4.38, 10.321], [-9.291, 8.961, 10.408], [-6.903, 9.331, 12.184], [2.265, 4.613, 12.446], [-3.986, 6.321, 12.54], [-11.089, 9.121, 12.615], [-8.766, 11.297, 12.541], [-1.432, 3.884, 12.687], [-7.275, 5.248, 12.692], [2.44, 2.449, 13.81], [-0.002, 0.025, 13.812], [-3.632, 4.006, 13.84], [-7.355, 7.543, 13.882], [-1.584, 6.069, 13.85], [-5.096, 9.804, 13.887], [-1.795, 1.915, 14.39], [0.527, 4.245, 14.406], [-6.984, 11.624, 14.396], [-9.156, 9.449, 14.403], [-3.29, 7.928, 14.46], [-5.5, 5.721, 14.476], [-1.029, 7.93, 14.998], [0.502, 1.953, 14.99], [-9.211, 7.197, 15.079], [-6.93, 9.382, 15.14], [-3.308, 5.736, 15.153], [2.735, 4.183, 15.213], [-2.992, 3.174, 15.868], [-0.739, 5.438, 15.873], [-12.635, 8.389, 15.89], [-10.405, 10.619, 15.895], [-4.462, 9.159, 15.95], [-6.721, 6.908, 15.957], [-0.686, 3.134, 16.556], [-8.148, 10.599, 16.613], [1.505, 5.404, 16.618], [-6.655, 4.626, 16.64], [-10.385, 8.365, 16.628], [-4.462, 6.902, 16.643], [-8.536, 6.507, 17.324], [1.168, 1.28, 17.26], [-2.561, 4.995, 17.265], [-6.292, 8.741, 17.334], [3.411, 3.512, 17.32], [-0.334, 7.249, 17.273], [-6.34, 11.017, 17.974], [-1.111, 1.337, 17.943], [-4.846, 5.054, 17.967], [-8.569, 8.784, 17.973], [1.113, 3.554, 17.946], [-2.611, 7.282, 17.963], [-7.322, 5.296, 18.81], [-11.044, 9.025, 18.794], [-1.341, 3.784, 18.758], [-5.084, 7.523, 18.817], [-8.8, 11.245, 18.813], [0.858, 6.05, 18.789], [-5.143, 9.801, 19.481], [0.09, 0.141, 19.47], [-3.608, 3.873, 19.46], [-7.362, 7.59, 19.488], [2.309, 2.355, 19.475], [-1.435, 6.047, 19.463], [-6.989, 11.682, 20.155], [-1.779, 1.985, 20.134], [-5.507, 5.717, 20.156], [-9.233, 9.436, 20.163], [0.458, 4.223, 20.138], [-3.269, 7.941, 20.153], [-9.175, 7.145, 20.817], [0.497, 1.951, 20.838], [-3.229, 5.664, 20.854], [-6.954, 9.405, 20.847], [2.749, 4.164, 20.818], [-0.98, 7.89, 20.776], [-4.475, 9.143, 21.655], [-8.202, 12.882, 21.66], [-2.976, 3.194, 21.647], [-6.718, 6.928, 21.672], [-10.418, 10.638, 21.682], [-0.757, 5.408, 21.656], [-6.653, 4.638, 22.286], [-10.391, 8.331, 22.312], [-0.716, 3.137, 22.349], [-4.45, 6.869, 22.336], [-8.127, 10.62, 22.368], [1.55, 5.371, 22.302]]}, "structure_relaxed_in_r2scan": {"lattice_angstrom": [[4.468, 4.468, 0.0], [-13.403, 8.936, 0.0], [4.259, -3.707, 40.054]], "species": ["Ni", "Ni", "Ni", "Ni", "Ni", "Ni", "Si", "Si", "Si", "Si", "Si", "Si", "Si", "Si", "Si", "Si", "Si", "Si", "Ni", "Ni", "Ni", "Ni", "Ni", "Ni", "Ni", "Ni", "Ni", "Ni", "Ni", "Ni", "Te", "Te", "Te", "Te", "Te", "Te", "Cd", "Cd", "Cd", "Cd", "Cd", "Te", "Te", "Te", "Te", "Te", "Zn", "Zn", "Zn", "Zn", "Zn", "Te", "Te", "Te", "Te", "Te", "Cd", "Cd", "Cd", "Cd", "Cd", "Te", "Te", "Te", "Te", "Te", "Zn", "Zn", "Zn", "Zn", "Zn", "Te", "Te", "Te", "Te", "Te", "Cd", "Cd", "Cd", "Cd", "Cd", "Te", "Te", "Te", "Te", "Te", "Zn", "Zn", "Zn", "Zn", "Zn", "Te", "Te", "Te", "Te", "Te", "Cd", "Cd", "Cd", "Cd", "Cd", "Te", "Te", "Te", "Te", "Te", "Zn", "Zn", "Te", "Te", "Zn", "Te", "Zn", "Te", "Te", "Ni", "Ni", "Ni", "Ni", "Ni", "Ni", "Ni", "Ni", "Ni", "Ni", "Ni", "Ni", "Si", "Si", "Si", "Si", "Si", "Si", "Si", "Si", "Si", "Si", "Si", "Si", "Ni", "Ni", "Ni", "Ni", "Ni", "Ni", "Ni", "Ni", "Ni", "Ni", "Ni", "Ni", "Si", "Si", "Si", "Si", "Si", "Si", "Si", "Si", "Si", "Si", "Si", "Si", "Ni", "Ni", "Ni", "Ni", "Ni", "Ni", "Ni", "Ni", "Ni", "Ni", "Ni", "Ni", "Si", "Si", "Si", "Si", "Si", "Si", "Si", "Si", "Si", "Si", "Si", "Si", "Ni", "Ni", "Ni", "Ni", "Ni", "Ni"], "cartesian_positions_angstrom": [[-9.067, 6.495, -17.1], [0.628, 1.266, -17.068], [2.873, 3.499, -17.059], [-3.09, 4.994, -17.073], [-0.831, 7.207, -17.06], [-6.804, 8.689, -17.044], [-6.846, 10.982, -16.386], [0.608, 3.526, -16.367], [-9.087, 8.755, -16.361], [-3.138, 7.245, -16.378], [-1.591, 1.288, -16.314], [-5.341, 5.026, -16.35], [-3.389, 9.725, -15.697], [-1.86, 3.772, -15.645], [-11.563, 8.984, -15.613], [-9.374, 11.267, -15.495], [0.341, 6.061, -15.485], [-5.631, 7.508, -15.474], [1.77, 2.248, -14.931], [-1.945, 6.003, -14.917], [-5.599, 9.802, -14.925], [-7.926, 7.464, -14.926], [-4.056, 3.864, -14.87], [4.118, 4.586, -14.838], [-7.497, 11.653, -14.331], [-0.106, 4.184, -14.307], [-9.787, 9.408, -14.298], [-2.258, 2.035, -14.259], [-6.148, 5.661, -14.279], [-3.78, 8.005, -14.284], [-1.484, 7.845, -13.196], [2.135, 4.194, -13.08], [-7.524, 9.424, -13.112], [-8.405, 5.784, -12.991], [-2.188, 4.283, -12.797], [-11.731, 9.15, -12.648], [-5.101, 6.905, -12.282], [-2.194, 1.912, -11.158], [-6.629, 11.36, -10.899], [2.289, 2.388, -10.811], [-2.15, 6.513, -10.649], [-4.612, 6.736, -9.404], [-8.736, 6.737, -9.408], [-0.054, 2.22, -9.295], [0.182, 6.657, -9.226], [-8.889, 11.139, -9.21], [-8.944, 8.8, -7.822], [-4.476, 4.518, -7.837], [-4.49, 9.062, -7.892], [0.011, -0.011, -7.805], [-0.006, 4.428, -7.784], [-11.169, 8.936, -6.376], [-2.234, 8.936, -6.376], [-6.702, 8.936, -6.376], [2.234, 4.468, -6.376], [-2.234, 4.468, -6.376], [-6.702, 11.169, -4.653], [-2.234, 6.702, -4.653], [-6.702, 6.702, -4.653], [-11.169, 11.169, -4.653], [-2.234, 2.234, -4.653], [-8.936, 6.702, -2.929], [0.0, 6.702, -2.929], [-4.468, 6.702, -2.929], [-8.936, 11.169, -2.929], [0.0, 2.234, -2.929], [-8.936, 8.936, -1.464], [-4.468, 4.468, -1.464], [-4.468, 8.936, -1.464], [0.0, 0.0, -1.464], [0.0, 4.468, -1.464], [-11.169, 8.936, 0.0], [-2.234, 8.936, 0.0], [-6.702, 8.936, 0.0], [2.234, 4.468, 0.0], [-2.234, 4.468, 0.0], [-6.702, 11.169, 1.724], [-2.234, 6.702, 1.724], [-6.702, 6.702, 1.724], [-11.169, 11.169, 1.724], [-2.234, 2.234, 1.724], [-8.936, 6.702, 3.447], [0.0, 6.702, 3.447], [-4.468, 6.702, 3.447], [-8.936, 11.169, 3.447], [0.0, 2.234, 3.447], [-8.936, 8.936, 4.912], [-4.468, 4.468, 4.912], [-4.468, 8.936, 4.912], [0.0, 0.0, 4.912], [0.0, 4.468, 4.912], [-11.169, 8.936, 6.376], [-2.234, 8.936, 6.376], [-6.702, 8.936, 6.376], [2.234, 4.468, 6.376], [-2.234, 4.468, 6.376], [-6.728, 11.16, 8.063], [-2.294, 6.746, 8.232], [-6.627, 6.72, 8.2], [-11.322, 11.187, 8.011], [-2.362, 2.248, 8.12], [-0.041, 1.914, 9.726], [-8.996, 6.486, 9.739], [-9.053, 11.352, 9.763], [-0.038, 6.854, 9.98], [-4.493, 6.546, 10.052], [-0.104, 4.363, 10.253], [-9.301, 8.882, 10.358], [-6.947, 9.409, 12.229], [2.33, 4.565, 12.458], [-4.695, 7.16, 12.634], [-11.093, 9.106, 12.621], [-8.867, 11.372, 12.535], [-1.396, 3.859, 12.746], [-7.241, 5.227, 12.653], [2.4, 2.411, 13.84], [0.035, 0.062, 13.843], [-3.605, 3.905, 13.888], [-7.29, 7.52, 13.861], [-1.45, 6.055, 13.903], [-5.059, 9.747, 13.87], [-1.79, 1.888, 14.424], [0.564, 4.241, 14.434], [-6.971, 11.582, 14.377], [-9.117, 9.434, 14.38], [-3.246, 7.93, 14.486], [-5.484, 5.702, 14.489], [-1.009, 7.934, 15.055], [0.511, 1.945, 15.031], [-9.179, 7.171, 15.031], [-6.898, 9.354, 15.136], [-3.294, 5.742, 15.061], [2.766, 4.151, 15.217], [-2.974, 3.149, 15.9], [-0.696, 5.425, 15.909], [-12.61, 8.357, 15.903], [-10.371, 10.593, 15.909], [-4.432, 9.135, 15.958], [-6.688, 6.89, 15.961], [-0.669, 3.124, 16.572], [-8.117, 10.574, 16.597], [1.539, 5.38, 16.619], [-6.64, 4.627, 16.651], [-10.348, 8.334, 16.6], [-4.428, 6.873, 16.637], [-8.504, 6.483, 17.318], [1.2, 1.251, 17.279], [-2.533, 4.984, 17.247], [-6.264, 8.723, 17.333], [3.437, 3.484, 17.331], [-0.31, 7.232, 17.3], [-6.306, 10.996, 17.959], [-1.084, 1.316, 17.943], [-4.819, 5.044, 17.957], [-8.539, 8.757, 17.955], [1.136, 3.534, 17.944], [-2.594, 7.272, 17.953], [-7.293, 5.278, 18.813], [-11.01, 8.997, 18.795], [-1.337, 3.79, 18.77], [-5.058, 7.51, 18.812], [-8.77, 11.222, 18.807], [0.898, 6.022, 18.794], [-5.107, 9.788, 19.469], [0.118, 0.113, 19.451], [-3.608, 3.841, 19.451], [-7.338, 7.562, 19.47], [2.341, 2.335, 19.454], [-1.389, 6.061, 19.449], [-6.963, 11.65, 20.14], [-1.748, 1.978, 20.127], [-5.472, 5.701, 20.148], [-9.196, 9.416, 20.143], [0.473, 4.2, 20.13], [-3.248, 7.924, 20.149], [-9.15, 7.133, 20.797], [0.527, 1.927, 20.797], [-3.197, 5.65, 20.812], [-6.924, 9.379, 20.818], [2.768, 4.151, 20.781], [-0.964, 7.882, 20.781], [-4.452, 9.13, 21.655], [-8.176, 12.858, 21.637], [-2.958, 3.182, 21.638], [-6.68, 6.907, 21.656], [-10.389, 10.619, 21.653], [-0.732, 5.399, 21.646], [-6.631, 4.626, 22.269], [-10.367, 8.323, 22.277], [-0.69, 3.12, 22.299], [-4.405, 6.853, 22.313], [-8.101, 10.601, 22.335], [1.577, 5.352, 22.267]]}}, {"contact_face": "(001)", "contact_strains_percent": [-0.5, -2.2], "area_angstrom2": 99.8, "formula": "Cd20Ni72Si60Te47Zn20", "electron_barrier_eV": 1.01, "hole_barrier_eV": 0.47, "interface_energy_J_per_m2": 1.41, "depth_of_the_deepest_atom_whose_bonding_differs_from_the_bulks_angstrom": 3.5, "k_mesh": [4, 4, 1], "largest_force_eV_per_angstrom": 0.088, "relaxation_settled": true, "thickest_mixed_layer_angstrom": 0.0, "contact_atoms": 132, "contact_atoms_over_3.6_angstrom_from_the_semiconductors": 96, "structure_from_the_learned_potential": {"lattice_angstrom": [[4.468, 8.936, 0.0], [-8.936, 4.468, 0.0], [1.547, -2.517, 43.18]], "species": ["Ni", "Ni", "Ni", "Ni", "Ni", "Ni", "Si", "Si", "Si", "Si", "Si", "Si", "Si", "Si", "Si", "Si", "Si", "Si", "Ni", "Ni", "Ni", "Ni", "Ni", "Ni", "Ni", "Ni", "Ni", "Ni", "Ni", "Ni", "Te", "Te", "Te", "Te", "Cd", "Te", "Cd", "Te", "Cd", "Cd", "Cd", "Te", "Te", "Te", "Te", "Te", "Zn", "Zn", "Zn", "Zn", "Zn", "Te", "Te", "Te", "Te", "Te", "Cd", "Cd", "Cd", "Cd", "Cd", "Te", "Te", "Te", "Te", "Te", "Zn", "Zn", "Zn", "Zn", "Zn", "Te", "Te", "Te", "Te", "Te", "Cd", "Cd", "Cd", "Cd", "Cd", "Te", "Te", "Te", "Te", "Te", "Zn", "Zn", "Zn", "Zn", "Zn", "Te", "Te", "Te", "Te", "Te", "Cd", "Cd", "Cd", "Cd", "Cd", "Te", "Te", "Te", "Te", "Te", "Zn", "Zn", "Zn", "Zn", "Te", "Te", "Te", "Zn", "Te", "Te", "Te", "Ni", "Ni", "Ni", "Ni", "Ni", "Ni", "Ni", "Ni", "Ni", "Ni", "Ni", "Ni", "Si", "Si", "Si", "Si", "Si", "Si", "Si", "Si", "Si", "Si", "Si", "Si", "Ni", "Ni", "Ni", "Ni", "Ni", "Ni", "Ni", "Ni", "Ni", "Ni", "Ni", "Ni", "Si", "Si", "Si", "Si", "Si", "Si", "Si", "Si", "Si", "Si", "Si", "Si", "Ni", "Ni", "Ni", "Ni", "Ni", "Ni", "Ni", "Ni", "Ni", "Ni", "Ni", "Ni", "Si", "Si", "Si", "Si", "Si", "Si", "Si", "Si", "Si", "Si", "Si", "Si", "Ni", "Ni", "Ni", "Ni", "Ni", "Ni", "Ni", "Ni", "Ni", "Ni", "Ni", "Ni", "Si", "Si", "Si", "Si", "Si", "Si", "Si", "Si", "Si", "Si", "Si", "Si", "Ni", "Ni", "Ni", "Ni", "Ni", "Ni"], "cartesian_positions_angstrom": [[1.343, 3.698, -16.862], [-1.592, 8.893, -16.824], [-3.066, 5.928, -16.826], [-4.6, 2.906, -16.791], [2.884, 6.641, -16.793], [-0.088, 0.71, -16.78], [-3.695, 8.086, -16.175], [2.238, 8.828, -16.125], [0.72, 5.862, -16.14], [-0.782, 2.885, -16.125], [-5.166, 5.101, -16.151], [-2.218, 11.059, -16.088], [-6.072, 7.419, -15.462], [-0.157, 8.156, -15.21], [-3.198, 2.169, -15.184], [-4.61, 10.374, -15.184], [-1.657, 5.181, -15.201], [-7.556, 4.509, -15.165], [2.195, 5.036, -14.686], [3.725, 8.116, -14.628], [0.77, 2.249, -14.639], [-2.254, 7.353, -14.621], [-3.732, 4.387, -14.598], [-0.784, 10.254, -14.541], [-5.892, 5.717, -14.08], [-4.573, 8.315, -14.064], [-2.982, 11.494, -14.012], [-1.598, 3.225, -14.011], [-0.038, 6.248, -14.012], [1.472, 9.169, -13.939], [2.282, 6.856, -12.926], [-0.731, 1.102, -12.894], [-2.585, 9.285, -12.766], [-6.728, 7.806, -12.731], [-3.782, 6.29, -12.416], [-6.018, 3.942, -12.326], [-3.651, 2.21, -12.243], [-1.326, 4.939, -12.182], [-0.046, 8.142, -11.773], [-6.771, 6.17, -10.138], [-2.354, 10.899, -10.095], [-4.187, 6.678, -9.43], [-4.205, 2.153, -9.326], [-0.139, 6.776, -9.312], [-4.895, 11.164, -9.337], [-0.343, 2.199, -9.3], [-4.42, 4.475, -7.869], [-4.479, 8.971, -7.878], [-0.036, -0.046, -7.846], [0.014, 4.424, -7.895], [0.035, 8.849, -7.802], [-6.702, 4.468, -6.376], [2.234, 4.468, -6.376], [2.234, 8.936, -6.376], [-2.234, 4.468, -6.376], [-2.234, 8.936, -6.376], [-2.234, 11.169, -4.653], [-6.702, 6.702, -4.653], [2.234, 6.702, -4.653], [-2.234, 2.234, -4.653], [-2.234, 6.702, -4.653], [0.0, 11.169, -2.929], [-4.468, 6.702, -2.929], [-4.468, 11.169, -2.929], [0.0, 2.234, -2.929], [0.0, 6.702, -2.929], [-4.468, 4.468, -1.464], [-4.468, 8.936, -1.464], [0.0, 0.0, -1.464], [0.0, 4.468, -1.464], [0.0, 8.936, -1.464], [-6.702, 4.468, 0.0], [2.234, 4.468, 0.0], [2.234, 8.936, 0.0], [-2.234, 4.468, 0.0], [-2.234, 8.936, 0.0], [-2.234, 11.169, 1.724], [-6.702, 6.702, 1.724], [2.234, 6.702, 1.724], [-2.234, 2.234, 1.724], [-2.234, 6.702, 1.724], [0.0, 11.169, 3.447], [-4.468, 6.702, 3.447], [-4.468, 11.169, 3.447], [0.0, 2.234, 3.447], [0.0, 6.702, 3.447], [-4.468, 4.468, 4.912], [-4.468, 8.936, 4.912], [0.0, 0.0, 4.912], [0.0, 4.468, 4.912], [0.0, 8.936, 4.912], [-6.702, 4.468, 6.376], [2.234, 4.468, 6.376], [2.234, 8.936, 6.376], [-2.234, 4.468, 6.376], [-2.234, 8.936, 6.376], [-2.369, 11.154, 8.185], [-6.798, 6.698, 8.092], [2.254, 6.706, 8.137], [-2.155, 2.231, 8.065], [-2.095, 6.692, 8.068], [-0.04, 2.13, 9.822], [-4.424, 6.719, 9.708], [-0.004, 6.94, 9.879], [-4.539, 11.309, 9.942], [-4.351, 2.387, 9.892], [0.162, 4.529, 10.758], [-4.701, 8.964, 10.989], [-4.135, 4.648, 11.262], [0.583, 10.491, 12.348], [-6.896, 8.149, 12.46], [-1.911, 5.241, 12.811], [1.842, 7.156, 13.113], [-0.529, 8.292, 13.065], [-1.251, 1.534, 13.2], [-3.102, 9.434, 13.219], [-5.909, 3.962, 13.258], [-0.836, 10.507, 14.315], [0.815, 2.368, 14.412], [-2.325, 7.36, 14.446], [-3.745, 4.592, 14.489], [3.658, 8.286, 14.441], [2.155, 5.142, 14.496], [1.39, 9.361, 14.861], [-1.523, 3.481, 14.918], [-3.071, 11.559, 14.93], [-0.044, 6.414, 14.99], [-4.549, 8.552, 15.112], [-5.96, 5.691, 15.107], [-3.627, 2.583, 15.542], [-8.064, 4.837, 15.555], [-5.147, 10.765, 15.575], [-0.686, 8.552, 15.629], [-6.615, 7.788, 15.73], [-2.14, 5.568, 15.744], [-0.088, 2.685, 16.484], [-1.586, 10.866, 16.476], [2.863, 8.658, 16.491], [1.402, 5.655, 16.554], [-3.052, 7.865, 16.577], [-4.528, 4.897, 16.594], [-2.205, 1.88, 17.176], [-0.687, 4.828, 17.237], [0.785, 7.847, 17.198], [-3.689, 10.087, 17.203], [-6.683, 4.08, 17.204], [-5.161, 7.066, 17.248], [3.016, 6.745, 17.819], [-1.447, 8.973, 17.821], [1.51, 3.714, 17.885], [-2.928, 5.96, 17.914], [0.023, 0.76, 17.796], [-4.453, 2.948, 17.809], [-3.803, 11.986, 18.479], [0.684, 9.745, 18.481], [-5.291, 9.017, 18.465], [-0.806, 6.779, 18.484], [-6.785, 5.997, 18.48], [-2.324, 3.768, 18.488], [1.556, 7.446, 19.39], [-2.921, 9.685, 19.388], [0.056, 4.459, 19.436], [-4.415, 6.7, 19.435], [-1.422, 1.48, 19.382], [-5.896, 3.703, 19.389], [3.68, 8.239, 20.041], [-0.789, 10.466, 20.042], [2.196, 5.265, 20.045], [-2.271, 7.507, 20.046], [0.698, 2.269, 20.051], [-3.774, 4.503, 20.052], [-3.022, 11.589, 20.688], [1.45, 9.356, 20.683], [-4.506, 8.625, 20.688], [-0.035, 6.391, 20.689], [-6.009, 5.612, 20.692], [-1.541, 3.381, 20.696], [-5.148, 10.795, 21.333], [-0.686, 8.565, 21.335], [-6.638, 7.811, 21.314], [-2.172, 5.581, 21.312], [-8.139, 4.829, 21.336], [-3.67, 2.592, 21.334], [2.906, 8.614, 22.242], [-1.562, 10.854, 22.247], [1.426, 5.654, 22.242], [-3.05, 7.888, 22.247], [-0.076, 2.661, 22.257], [-4.548, 4.898, 22.255], [0.776, 7.833, 22.886], [-3.691, 10.068, 22.904], [-0.703, 4.859, 22.87], [-5.18, 7.09, 22.88], [-2.211, 1.846, 22.891], [-6.683, 4.09, 22.89], [3.012, 6.71, 23.535], [-1.464, 8.95, 23.539], [1.528, 3.74, 23.518], [-2.944, 5.967, 23.515], [0.018, 0.742, 23.536], [-4.436, 2.982, 23.527], [-3.801, 11.973, 24.204], [0.661, 9.736, 24.19], [-5.28, 8.995, 24.189], [-0.822, 6.768, 24.169], [-6.793, 6.022, 24.15], [-2.276, 3.768, 24.133], [1.541, 7.432, 25.087], [-2.917, 9.679, 25.123], [0.074, 4.467, 25.08], [-4.399, 6.702, 25.08], [-1.442, 1.467, 25.113], [-5.9, 3.702, 25.088], [3.658, 8.218, 25.757], [-0.788, 10.457, 25.764], [2.193, 5.26, 25.744], [-2.262, 7.51, 25.749], [0.678, 2.276, 25.726], [-3.75, 4.503, 25.635]]}, "structure_relaxed_in_r2scan": {"lattice_angstrom": [[4.468, 8.936, 0.0], [-8.936, 4.468, 0.0], [1.57, -2.516, 43.145]], "species": ["Ni", "Ni", "Ni", "Ni", "Ni", "Ni", "Si", "Si", "Si", "Si", "Si", "Si", "Si", "Si", "Si", "Si", "Si", "Si", "Ni", "Ni", "Ni", "Ni", "Ni", "Ni", "Ni", "Ni", "Ni", "Ni", "Ni", "Ni", "Te", "Te", "Te", "Te", "Cd", "Te", "Cd", "Te", "Cd", "Cd", "Cd", "Te", "Te", "Te", "Te", "Te", "Zn", "Zn", "Zn", "Zn", "Zn", "Te", "Te", "Te", "Te", "Te", "Cd", "Cd", "Cd", "Cd", "Cd", "Te", "Te", "Te", "Te", "Te", "Zn", "Zn", "Zn", "Zn", "Zn", "Te", "Te", "Te", "Te", "Te", "Cd", "Cd", "Cd", "Cd", "Cd", "Te", "Te", "Te", "Te", "Te", "Zn", "Zn", "Zn", "Zn", "Zn", "Te", "Te", "Te", "Te", "Te", "Cd", "Cd", "Cd", "Cd", "Cd", "Te", "Te", "Te", "Te", "Te", "Zn", "Zn", "Zn", "Zn", "Te", "Te", "Te", "Zn", "Te", "Te", "Te", "Ni", "Ni", "Ni", "Ni", "Ni", "Ni", "Ni", "Ni", "Ni", "Ni", "Ni", "Ni", "Si", "Si", "Si", "Si", "Si", "Si", "Si", "Si", "Si", "Si", "Si", "Si", "Ni", "Ni", "Ni", "Ni", "Ni", "Ni", "Ni", "Ni", "Ni", "Ni", "Ni", "Ni", "Si", "Si", "Si", "Si", "Si", "Si", "Si", "Si", "Si", "Si", "Si", "Si", "Ni", "Ni", "Ni", "Ni", "Ni", "Ni", "Ni", "Ni", "Ni", "Ni", "Ni", "Ni", "Si", "Si", "Si", "Si", "Si", "Si", "Si", "Si", "Si", "Si", "Si", "Si", "Ni", "Ni", "Ni", "Ni", "Ni", "Ni", "Ni", "Ni", "Ni", "Ni", "Ni", "Ni", "Si", "Si", "Si", "Si", "Si", "Si", "Si", "Si", "Si", "Si", "Si", "Si", "Ni", "Ni", "Ni", "Ni", "Ni", "Ni"], "cartesian_positions_angstrom": [[1.331, 3.693, -16.851], [-1.602, 8.897, -16.83], [-3.085, 5.935, -16.824], [-4.616, 2.897, -16.783], [2.867, 6.636, -16.782], [-0.094, 0.716, -16.769], [-3.721, 8.105, -16.196], [2.209, 8.84, -16.13], [0.684, 5.868, -16.151], [-0.809, 2.904, -16.137], [-5.213, 5.105, -16.17], [-2.25, 11.073, -16.08], [-6.061, 7.411, -15.47], [-0.18, 8.148, -15.202], [-3.196, 2.182, -15.191], [-4.627, 10.376, -15.174], [-1.674, 5.189, -15.206], [-7.566, 4.512, -15.146], [2.174, 5.014, -14.734], [3.699, 8.119, -14.674], [0.774, 2.281, -14.687], [-2.276, 7.356, -14.668], [-3.736, 4.382, -14.686], [-0.78, 10.259, -14.608], [-5.902, 5.723, -14.067], [-4.579, 8.319, -14.068], [-3.002, 11.487, -14.005], [-1.583, 3.243, -14.011], [-0.054, 6.209, -14.007], [1.458, 9.179, -13.94], [2.257, 6.85, -12.97], [-0.719, 1.108, -12.952], [-2.56, 9.267, -12.823], [-6.702, 7.804, -12.755], [-3.762, 6.262, -12.482], [-6.07, 3.943, -12.301], [-3.687, 2.246, -12.279], [-1.305, 4.918, -12.13], [-0.019, 8.174, -11.753], [-6.745, 6.152, -10.137], [-2.329, 10.956, -9.99], [-4.17, 6.694, -9.425], [-4.167, 2.157, -9.324], [-0.075, 6.777, -9.31], [-4.896, 11.156, -9.339], [-0.321, 2.182, -9.303], [-4.423, 4.501, -7.864], [-4.483, 8.977, -7.869], [-0.033, -0.053, -7.845], [0.016, 4.404, -7.888], [0.03, 8.845, -7.789], [-6.702, 4.468, -6.376], [2.234, 4.468, -6.376], [2.234, 8.936, -6.376], [-2.234, 4.468, -6.376], [-2.234, 8.936, -6.376], [-2.234, 11.169, -4.653], [-6.702, 6.702, -4.653], [2.234, 6.702, -4.653], [-2.234, 2.234, -4.653], [-2.234, 6.702, -4.653], [0.0, 11.169, -2.929], [-4.468, 6.702, -2.929], [-4.468, 11.169, -2.929], [0.0, 2.234, -2.929], [0.0, 6.702, -2.929], [-4.468, 4.468, -1.464], [-4.468, 8.936, -1.464], [0.0, 0.0, -1.464], [0.0, 4.468, -1.464], [0.0, 8.936, -1.464], [-6.702, 4.468, 0.0], [2.234, 4.468, 0.0], [2.234, 8.936, 0.0], [-2.234, 4.468, 0.0], [-2.234, 8.936, 0.0], [-2.234, 11.169, 1.724], [-6.702, 6.702, 1.724], [2.234, 6.702, 1.724], [-2.234, 2.234, 1.724], [-2.234, 6.702, 1.724], [0.0, 11.169, 3.447], [-4.468, 6.702, 3.447], [-4.468, 11.169, 3.447], [0.0, 2.234, 3.447], [0.0, 6.702, 3.447], [-4.468, 4.468, 4.912], [-4.468, 8.936, 4.912], [0.0, 0.0, 4.912], [0.0, 4.468, 4.912], [0.0, 8.936, 4.912], [-6.702, 4.468, 6.376], [2.234, 4.468, 6.376], [2.234, 8.936, 6.376], [-2.234, 4.468, 6.376], [-2.234, 8.936, 6.376], [-2.398, 11.157, 8.169], [-6.799, 6.7, 8.086], [2.261, 6.709, 8.14], [-2.155, 2.238, 8.061], [-2.093, 6.689, 8.059], [-0.04, 2.09, 9.812], [-4.41, 6.716, 9.716], [-0.018, 6.927, 9.893], [-4.542, 11.319, 9.964], [-4.36, 2.413, 9.877], [0.266, 4.498, 10.682], [-4.692, 8.965, 10.977], [-4.148, 4.655, 11.283], [0.52, 10.518, 12.318], [-6.884, 8.117, 12.458], [-1.886, 5.267, 12.904], [1.808, 7.165, 13.176], [-0.534, 8.341, 13.063], [-1.317, 1.566, 13.273], [-3.171, 9.455, 13.287], [-5.939, 3.968, 13.276], [-0.838, 10.501, 14.32], [0.804, 2.366, 14.413], [-2.328, 7.373, 14.434], [-3.765, 4.591, 14.471], [3.675, 8.284, 14.444], [2.152, 5.124, 14.501], [1.415, 9.355, 14.972], [-1.525, 3.496, 14.995], [-3.072, 11.547, 14.997], [-0.082, 6.377, 15.039], [-4.57, 8.529, 15.171], [-5.957, 5.698, 15.147], [-3.638, 2.589, 15.543], [-8.05, 4.835, 15.562], [-5.146, 10.75, 15.593], [-0.69, 8.554, 15.634], [-6.627, 7.775, 15.74], [-2.187, 5.581, 15.754], [-0.068, 2.673, 16.504], [-1.569, 10.852, 16.493], [2.908, 8.636, 16.507], [1.416, 5.649, 16.563], [-3.041, 7.858, 16.59], [-4.518, 4.889, 16.609], [-2.217, 1.868, 17.174], [-0.688, 4.838, 17.216], [0.79, 7.861, 17.193], [-3.69, 10.085, 17.224], [-6.687, 4.077, 17.218], [-5.165, 7.065, 17.263], [3.016, 6.741, 17.845], [-1.453, 8.966, 17.858], [1.511, 3.709, 17.907], [-2.929, 5.961, 17.945], [0.021, 0.758, 17.824], [-4.457, 2.952, 17.841], [-3.789, 11.977, 18.485], [0.691, 9.743, 18.483], [-5.284, 9.012, 18.463], [-0.792, 6.778, 18.469], [-6.779, 5.988, 18.476], [-2.312, 3.76, 18.47], [1.549, 7.452, 19.394], [-2.928, 9.689, 19.406], [0.047, 4.464, 19.418], [-4.421, 6.701, 19.441], [-1.436, 1.484, 19.388], [-5.904, 3.705, 19.404], [3.683, 8.242, 20.031], [-0.786, 10.465, 20.035], [2.197, 5.262, 20.03], [-2.264, 7.504, 20.032], [0.698, 2.267, 20.035], [-3.765, 4.498, 20.034], [-3.021, 11.585, 20.712], [1.453, 9.351, 20.698], [-4.504, 8.615, 20.701], [-0.032, 6.382, 20.687], [-6.002, 5.614, 20.704], [-1.531, 3.388, 20.698], [-5.156, 10.796, 21.311], [-0.691, 8.567, 21.31], [-6.648, 7.815, 21.294], [-2.177, 5.585, 21.291], [-8.146, 4.836, 21.316], [-3.671, 2.596, 21.31], [2.92, 8.611, 22.245], [-1.55, 10.849, 22.252], [1.432, 5.65, 22.242], [-3.038, 7.882, 22.246], [-0.068, 2.654, 22.254], [-4.53, 4.89, 22.25], [0.781, 7.837, 22.848], [-3.691, 10.068, 22.871], [-0.705, 4.857, 22.838], [-5.183, 7.084, 22.848], [-2.213, 1.847, 22.867], [-6.678, 4.098, 22.859], [3.015, 6.707, 23.529], [-1.466, 8.946, 23.532], [1.526, 3.74, 23.508], [-2.94, 5.973, 23.508], [0.018, 0.747, 23.533], [-4.433, 2.98, 23.519], [-3.782, 11.97, 24.169], [0.672, 9.727, 24.164], [-5.268, 8.984, 24.156], [-0.802, 6.762, 24.138], [-6.777, 6.019, 24.128], [-2.262, 3.764, 24.104], [1.539, 7.438, 25.063], [-2.932, 9.691, 25.107], [0.076, 4.478, 25.068], [-4.396, 6.709, 25.066], [-1.443, 1.47, 25.109], [-5.901, 3.704, 25.07], [3.672, 8.212, 25.701], [-0.795, 10.444, 25.705], [2.208, 5.264, 25.694], [-2.247, 7.529, 25.698], [0.685, 2.285, 25.668], [-3.747, 4.505, 25.576]]}}], "notes_on_the_results": {"notes": ["in cells 1 and 2 the two interfaces together are rich in the semiconductor's anions, as the search could choose among a face's endings and add atoms; a real contact with fewer to draw on could have another barrier", "the search could add or remove atoms at the chemical potentials given, as if from a reservoir, and the interface energy includes what that gained; had the two crystals been their only source, with pure elements left over or the alloy's proportions shifted, the same cells would give 2.10 J/m², or less if those elements reacted in turn", "along (001) this ordered alloy is a stack of pure planes, and the search tried only three of each face's four endings, so which parent compound's layer meets the contact, and a surplus of up to a plane, may come from that limit or from only a slight preference"]}, "run_times": ["structure search with the learned potential PET-MAD, 4 runs (193 to 240 atoms): 935 to 1,700 s each on 16 vCPUs (AMD EPYC).", "r²SCAN relaxation in our DFT code (193 atoms): 514 s on 16 vCPUs (AMD EPYC).", "r²SCAN single point in our DFT code (193 atoms): 757 s on 60 vCPUs (Intel Xeon).", "r²SCAN relaxation in our DFT code (219 atoms): 276 s on 60 vCPUs (Intel Xeon).", "r²SCAN single point in our DFT code (219 atoms): 691 s on 60 vCPUs (Intel Xeon)."]}